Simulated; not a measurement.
{"formula": "Fe2Co3Al", "space_group": "Cmmm", "property": "Bader charges", "method": {"name": "r²SCAN, with Bader's analysis of the density", "program": "our DFT code", "known_error": "In our tests on over 100 crystals, our DFT code's and VASP's mean charges of an element differed by 0.01 e in the median, and by about 0.3 e at most, in perchlorates, where our DFT code's match a calculation with all the electrons."}, "notes": ["Sites are numbered by element in the order of the structure's list, and are given only where an element's atoms differ by 0.05 e or more.", "A Bader charge is not an oxidation state: in a salt it's usually smaller, and in an alloy it also counts how the atoms share the space.", "Our own script averages the atoms' charges, and gives any maximum of the density on a bond between two like atoms of a non-metal or metalloid to those atoms.", "Electrons between the atoms, as in an electride, count as an atom's unless the density has a maximum there.", "The remaining notes are on the crystal's structure and ground state.", "r²SCAN puts the magnetic metals Cr, Fe and Co too low in energy beside many of their compounds, so one that has been made can seem unstable, most of all where that element is among its competing phases.", "r²SCAN can give a metal moments that are too large, or that the real one lacks, and can choose the wrong order."], "structure": {"cell": {"a": 4.004, "b": 12.03, "c": 2.846}, "sites": [["Fe", "4i", 0, 0.3352, 0], ["Co", "2c", 0.5, 0, 0.5], ["Co", "4j", 0, 0.1711, 0.5], ["Al", "2a", 0, 0, 0]], "relaxed_in": "r²SCAN", "starting_structure": "a calculated one from the Alexandria database"}, "values": {"mean_charges_e": {"Fe": 0.26, "Co": -0.8, "Al": 1.88}, "charges_of_unlike_sites_e": {"Co1": -1.18, "Co2": -0.61}, "mean_basin_volumes_Å3": {"Fe": 10.9, "Co": 13.7, "Al": 5.6}}, "ground_state": {"method": "r²SCAN", "program": "our DFT code", "energy_above_hull_meV_per_atom": 16, "magnetic_order": "ferromagnetic"}, "run_times": {"this_property": ["Our DFT code, r²SCAN single point with Bader charges (6 atoms, 1,152 k-points, spin-polarised): 67 s on 4 vCPUs (AMD EPYC)."]}}